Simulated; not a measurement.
{"material": "amorphous Al₄₀Zn₃₄In₂₆ oxide", "nominal_atomic_percent": {"Al": 17.17, "In": 11.16, "O": 57.08, "Zn": 14.59}, "how_its_cells_were_made": "The learned potential PET-MAD-S 1.6 cooled 6 melts of about 99 atoms (starting temperature 3100 to 3600 K) at 69 to 79 K/ps, with its pressure corrected to DFT's, to 45% of their starting temperature, and then to 300 K in a few ps. VASP, in r²SCAN+rVV10 without spin, then relaxed each glass's atoms and volume at 0 K. Springs kept the hot anions from pairing. So fast a quench leaves more disorder than a real glass has, and the composition may really crystallise or unmix.", "cell": "Number 2 of 6. One cell's values scatter about the glass's.", "atoms_in_the_cell": {"Al": 17, "In": 11, "O": 56, "Zn": 14}, "structure": {"method": "A learned potential's quench, last relaxed in r²SCAN+rVV10 by our DFT code.", "cubic_cell_side_angstrom": 10.734, "positions_angstrom": {"Al": [[4.5, 9.34, 6.61], [5.35, 5.79, 10.64], [8.33, 6.0, 0.17], [5.8, 8.13, 2.49], [10.2, 6.6, 5.34], [4.19, 6.8, 4.8], [5.86, 0.7, 0.55], [7.17, 0.02, 7.34], [6.86, 3.56, 9.53], [10.48, 4.19, 9.42], [8.29, 5.72, 7.62], [9.57, 7.6, 9.35], [1.14, 9.06, 9.79], [2.39, 6.0, 10.1], [9.69, 0.74, 5.37], [9.13, 5.1, 2.92], [3.41, 3.61, 4.85]], "In": [[2.52, 1.14, 10.44], [9.78, 0.88, 9.47], [4.89, 5.61, 7.53], [8.48, 2.09, 1.1], [0.77, 0.06, 2.11], [9.57, 9.11, 6.87], [8.7, 9.89, 2.33], [2.15, 7.58, 7.37], [6.65, 8.53, 9.27], [3.75, 8.61, 0.47], [3.91, 0.07, 3.54]], "O": [[6.94, 4.91, 0.06], [9.54, 0.68, 3.61], [2.11, 9.9, 0.44], [3.77, 5.14, 0.15], [7.49, 8.36, 2.62], [1.97, 10.31, 3.76], [7.98, 3.98, 8.23], [9.13, 7.95, 5.2], [9.57, 2.83, 10.18], [4.29, 1.44, 0.92], [9.36, 2.45, 5.7], [9.71, 0.35, 0.83], [0.43, 3.32, 8.04], [1.0, 5.02, 10.22], [6.36, 1.55, 7.42], [6.78, 5.75, 6.64], [5.29, 3.97, 8.88], [10.53, 8.33, 10.63], [10.49, 5.64, 3.89], [6.84, 2.01, 10.37], [6.72, 2.85, 4.97], [8.39, 10.35, 8.6], [0.21, 8.25, 8.25], [8.38, 7.59, 7.96], [7.09, 0.64, 1.87], [2.16, 7.01, 1.03], [5.49, 9.88, 10.44], [7.71, 5.58, 3.78], [9.33, 5.71, 9.38], [5.6, 7.5, 4.11], [3.96, 2.11, 3.92], [3.01, 4.31, 3.09], [9.68, 5.46, 6.55], [9.47, 5.94, 1.44], [8.23, 10.62, 5.96], [0.87, 0.03, 9.19], [2.82, 5.59, 8.14], [4.63, 9.41, 2.25], [4.89, 10.49, 5.33], [3.93, 2.93, 6.44], [2.81, 6.99, 3.76], [4.14, 7.57, 6.39], [0.98, 7.42, 5.65], [2.88, 1.75, 8.54], [5.2, 7.03, 1.23], [1.58, 1.85, 1.41], [5.42, 6.83, 9.22], [2.91, 9.63, 7.27], [8.05, 7.67, 10.51], [10.67, 8.87, 2.67], [1.75, 4.05, 5.47], [6.0, 9.46, 7.53], [4.48, 5.11, 5.2], [0.17, 0.01, 6.37], [8.92, 3.4, 2.57], [2.51, 7.85, 9.48]], "Zn": [[1.62, 5.39, 4.02], [4.68, 2.29, 8.15], [3.35, 5.87, 2.01], [6.44, 4.79, 4.92], [8.24, 2.33, 3.96], [5.26, 1.68, 5.55], [1.77, 0.41, 7.42], [0.25, 7.3, 1.47], [10.68, 3.77, 6.21], [3.23, 2.68, 2.1], [1.4, 8.5, 4.05], [2.31, 3.69, 7.6], [7.52, 7.42, 4.42], [7.69, 2.89, 6.7]]}}, "density": {"method": "The volume that VASP's r²SCAN+rVV10 gave after the learned potential's quench.", "known_error": "It was 4% from the measured density (root mean square) in 45 oxide glasses and dense films.", "g_per_cm3": 4.74}, "thermal_conductivity": {"method": "Calculated by the harmonic theory of Allen and Feldman, in r²SCAN+rVV10 without spin, by our plane-wave PAW DFT code. That relaxed the cell's atoms again at its volume, to 0.003 eV/Å, and found its force constants by perturbation theory, at 500 eV and Γ. They were interpolated to 4×4×4 wavevectors, with the long-ranged forces of the Born charges. A mode's diffusivity sums its couplings to the others by the heat flux, and we gave that sum's delta function a Gaussian's standard deviation of 1.2 meV, which is four spacings of the lower half of the modes. The modes have Bose–Einstein statistics, and the structure is frozen at every temperature. Anharmonicity, the long free paths of sound waves, any electrons' heat and a film's interfaces are left out.", "known_error": "It usually reads low, and it failed its check on films. For about 55 bulk oxide glasses at room temperature, it gave a median 0.8 of the measured value, and 0.65 to 1.1 for eight in ten. About a quarter of those were measured as diffusivities, which we multiplied by our own heat capacities. For 19 oxide and nitride films the median was 0.8 too, but that range was 0.5 to 1.6, and it predicted the changes between one laboratory's films no better than assuming none. In–Zn and In–Ga–Zn oxides read 0.45 to 0.75, and no oxide of Hf or Zr could be checked. Other temperatures are nearly unchecked, and the cold values can be much lower still, as Si₃N₄'s was at 100 K.", "at_300_k_w_per_m_k": 0.746, "along_x_y_and_z_at_300_k_w_per_m_k": [0.801, 0.7, 0.736], "by_temperature_w_per_m_k": {"100 K": 0.399, "150 K": 0.535, "200 K": 0.63, "250 K": 0.698, "300 K": 0.746, "400 K": 0.806, "500 K": 0.84, "600 K": 0.86}}, "dielectric_response": {"method": "Perturbation theory in r²SCAN+rVV10 by our DFT code, on a shifted 2×2×2 mesh, with the ions' part from the harmonic modes at Γ. One soft mode can dominate that part in a cell.", "known_error": "These weren't themselves checked against measurements. In 356 oxide cells both constants were a median 2% above those of a method in VASP, whose static constant erred by about 25% against measured oxides. That one was 1.6 to 1.8 times too high for five of nine films with much La or Zr, and only 0.4 to 0.6 of the four highest measured constants, those of Nb₂O₅, SrTa₂O₆, LaLuO₃ and a bismuth borate.", "electronic_dielectric_constant": 3.45, "static_dielectric_constant": 10.8, "mean_born_charges_e": {"Al": 2.7, "In": 3.08, "O": -1.94, "Zn": 2.07}}, "run_times": ["r²SCAN+rVV10 relaxation, perturbation theory with a field and Allen–Feldman sums in our DFT code (98 atoms): 469 s on 16 vCPUs (AMD EPYC)."]}